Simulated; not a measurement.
{"formula": "Ti2PdSn", "space_group": "P4/mmm", "property": "Mössbauer parameters", "of": {"nucleus": "119Sn"}, "method": {"name": "r²SCAN", "program": "dft", "known_error": "In our tests its isomer shifts missed 27 measured ones by 0.12 mm/s on average, and its splittings were typically a quarter off, and too large for tin(II)."}, "notes": ["The parameters are for atoms at rest. Velocities are for the γ ray of 23.87 keV. The splitting has the sign of eQVzz, for the excited level's tabulated quadrupole moment Q of −132 mb (Stone, IAEA, INDC(NDS)-0833, 2021).", "The hyperfine field rests on the calculated magnetic order, leaves out its orbital and dipolar parts, and isn't given as a value. At Sb in Pd₂MnSb it was 15% too large (Phys. Rev. C 13, OSTI 7362589).", "The isomer shift is against CaSnO₃ or SnO₂, from the density at the nucleus by a straight line that is fitted to the measured shifts of 27 sites. How well it ranks similar crystals hasn't been tested.", "Spin–orbit coupling is left out, which can move the gradients at and beside Sn. In our tests it moved some heavy elements' by next to nothing, and Bi's in Bi₂Se₃ by over half.", "The gradients are those of the magnetic state, whose order, uneven filling of the orbitals or slight distortion can give a site a gradient or an asymmetry that the structure's symmetry forbids.", "The remaining notes are on the crystal's structure and ground state.", "r²SCAN can give a metal moments that are too large, or that the real one lacks, and can choose the wrong order."], "caution": "The crystal's structure or ground state is in some doubt; see the notes after the results.", "structure": {"cell": {"a": 4.026, "c": 4.261}, "sites": [["Ti", "2e", 0, 0.5, 0.5], ["Pd", "1a", 0, 0, 0], ["Sn", "1c", 0.5, 0.5, 0]], "relaxed_in": "r²SCAN", "starting_structure": "a calculated one from the Alexandria database"}, "values": {"sites": {"Sn": {"isomer_shift_mm_per_s": 1.54, "quadrupole_splitting_mm_per_s": 0.91, "Vzz_1e21_V_per_m2": -11.0, "asymmetry": 0, "Vzz_axis": "along c", "contact_hyperfine_field_T": null}}}, "ground_state": {"method": "r²SCAN", "program": "dft", "energy_above_hull_meV_per_atom": 16, "magnetic_order": "ferromagnetic", "kind_of_order_is_decided_in_this_method": false}, "notes_on_the_results": {"notes": ["At Sn the calculation gives a contact hyperfine field of −16.0 T, counted as positive along the crystal's net spin moment.", "By Löwdin's projections, Sn's valence shell holds 1.38 s and 3.24 p electrons, of which the p orbital along the axis of Vzz holds 1.16 electrons, and the two across it 1.04 each on average. These counts move charge from anions to cations, so they compare only between sites with like neighbours, and to about 0.03 electron. In our tests an imbalance of under 0.2 electron followed the gradient poorly. In a few test crystals an s electron was worth about +3.6 mm/s of shift, and a p electron −0.4.", "The remaining notes are on the crystal's structure and ground state.", "Another structure of this formula, one from Alexandria in space group I4/mmm, lies 10 meV per atom below the crystal.", "The magnetic order is undecided, since the lowest states are too close to rank with confidence."]}, "run_times": {"this_property": ["r²SCAN single point with electric field gradients, 2 runs (4 atoms, spin-polarised): 54 s (5,780 k-points) and 68 s (14,112 k-points) on 16 vCPUs.", "r²SCAN single point (4 atoms, 3,456 k-points, spin-polarised): 2.2 min on 4 vCPUs (Intel Xeon).", "Together these used 41 vCPU-minutes."]}}